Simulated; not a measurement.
{"formula": "VMnFe14", "space_group": "Cmmm", "property": "magnetic ground state among collinear orders", "method": {"name": "r²SCAN", "program": "dft", "known_error": "On metals of V to Ni other than oxides and halides in our tests, it told rightly whether a magnet has a net moment or is an antiferromagnet in 82 of 96, made strong magnets' net moments 14% too large on average, and gave moments to 13 of 22 that have no magnetic order. Its competing phases and elements may have used any of our builds. Put on one zero, their energies agreed within 0.13 meV per atom in nine of ten, but about one magnetic run in fifty ended in another state."}, "notes": ["The moments are spins alone, and a site's is that within a sphere whose radius is about 0.4 of its atom's shortest bond.", "A label such as Fe1 counts that element's sites, in the structure's order.", "Moments that are too large can reverse the polarisation's sign, as they do in iron.", "r²SCAN puts the magnetic metals Cr, Fe and Co too low in energy beside many of their compounds, so one that has been made can seem unstable, most of all where that element is among its competing phases.", "In our tests r²SCAN made most magnetic metals' net moments too large, a few by over half. A weak moment can be several times too large, and even a large one may not be real."], "caution": "Some of these results are doubtful; see the notes after them.", "values": {"magnetic_order": "ferrimagnetic", "kind_of_order_is_decided_in_this_method": true, "net_moment_μB_per_formula_unit": 37.08, "magnetisation_T": 2.26, "site_moments_μB": {"V": -1.94, "Mn": 3.22, "Fe1": 2.8, "Fe2": 2.72, "Fe3": 2.59, "Fe4": 2.83, "Fe5": 2.76, "Fe6": 2.74}, "spin_polarisation_at_fermi_level_percent": -53, "list_of_orders": [{"order": "the ground state's order (spins opposed in none of the Fe2–Fe6 pairs at 2.45 Å, none of the Fe1–Fe6 pairs at 2.46 Å, none of the Fe3–Fe5 pairs at 2.49 Å, all of the Fe3–V pairs at 2.49 Å and none of the Fe3–Mn pairs at 2.49 Å)", "energy_meV_per_magnetic_atom": 0}, {"order": "Fe opposed to V and Mn (spins opposed in none of the Fe2–Fe6 pairs at 2.45 Å, none of the Fe1–Fe6 pairs at 2.46 Å, none of the Fe3–Fe5 pairs at 2.49 Å, all of the Fe3–V pairs at 2.49 Å and all of the Fe3–Mn pairs at 2.49 Å)", "energy_meV_per_magnetic_atom": 22}, {"order": "spins opposed in all of the Fe2–Fe6 pairs at 2.45 Å, none of the Fe1–Fe6 pairs at 2.46 Å, none of the Fe3–Fe5 pairs at 2.49 Å, all of the Fe3–V pairs at 2.49 Å and all of the Fe3–Mn pairs at 2.49 Å", "energy_meV_per_magnetic_atom": 118}]}, "structure": {"cell": {"a": 5.773, "b": 8.14, "c": 8.135}, "sites": [["V", "2a", 0, 0, 0], ["Mn", "2b", 0.5, 0, 0], ["Fe", "2c", 0.5, 0, 0.5], ["Fe", "2d", 0, 0, 0.5], ["Fe", "4e", 0.25, 0.25, 0], ["Fe", "4f", 0.25, 0.25, 0.5], ["Fe", "8n", 0, 0.254, 0.2492], ["Fe", "8o", 0.2479, 0, 0.2562]], "relaxed_in": "r²SCAN", "starting_structure": "a calculated one from the Alexandria database"}, "ground_state": {"method": "r²SCAN", "program": "dft", "energy_above_hull_meV_per_atom": 32}, "notes_on_the_results": {"notes": ["By their coarse meshes of k-points, the list's energies can be several meV off.", "The polarisation is averaged over about 0.1 eV, and is negative since it favours the minority spin.", "Spins are parallel out to 2.48 Å, and opposed in all of the Fe3–V pairs at 2.49 Å and in none of the Fe4–Fe5 pairs at 2.50 Å.", "This is the lowest state found from 88 collinear starts. The list's distances and energies, per V or Mn or Fe atom, are from rougher runs with fewer k-points, on the structure relaxed from parallel spins. Some spins of a parallel start turned over by themselves, so there is no relaxed parallel state to compare with. The list leaves out further states, from +120 up."]}}